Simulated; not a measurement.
{"formula": "YZr", "space_group": "Pmmn", "property": "Bader charges", "method": {"name": "r²SCAN, with Bader's analysis of the density", "program": "our DFT code", "known_error": "In our tests on over 100 crystals, our DFT code's and VASP's mean charges of an element differed by 0.01 e in the median, and by about 0.3 e at most, in perchlorates, where our DFT code's match a calculation with all the electrons."}, "notes": ["Sites are numbered by element in the order of the structure's list, and are given only where an element's atoms differ by 0.05 e or more.", "A Bader charge is not an oxidation state: in a salt it's usually smaller, and in an alloy it also counts how the atoms share the space.", "Our own script averages the atoms' charges, and gives any maximum of the density on a bond between two like atoms of a non-metal or metalloid to those atoms.", "Electrons between the atoms, as in an electride, count as an atom's unless the density has a maximum there."], "caution": "The crystal's structure or ground state is in some doubt; see the notes after the results.", "values": {"mean_charges_e": {"Y": 0.54, "Zr": -0.54}, "charges_of_unlike_sites_e": {"Y1": 0.16, "Y2": 0.93, "Zr1": 0.0, "Zr2": -1.09}, "mean_basin_volumes_Å3": {"Y": 25.6, "Zr": 29.9}}, "structure": {"origin_choice": 2, "cell": {"a": 3.401, "b": 5.375, "c": 12.142}, "sites": [["Y", "2a", 0.25, 0.25, 0.0583], ["Y", "2b", 0.25, 0.75, 0.2236], ["Zr", "2a", 0.25, 0.25, 0.5341], ["Zr", "2b", 0.25, 0.75, 0.6836]], "relaxed_in": "r²SCAN", "starting_structure": "a calculated one from the Open Quantum Materials Database"}, "ground_state": {"method": "r²SCAN", "program": "our DFT code", "energy_above_hull_meV_per_atom": 88, "magnetic_order": "ferromagnetic", "kind_of_order_is_decided_in_this_method": false}, "notes_on_the_results": {"notes": ["The remaining notes are on the crystal's structure and ground state.", "Another structure of this formula, one from OQMD in space group Pbcm, lies 23 meV per atom below the crystal.", "The magnetic order is undecided, since the lowest states are too close to rank with confidence. DFT often gives a metal weak moments that the real one lacks, so this one's may not be real."]}, "run_times": {"this_property": ["Our DFT code, r²SCAN single point with Bader charges (8 atoms, 396 k-points, spin-polarised): 38 s on 16 vCPUs (Intel Xeon)."]}}